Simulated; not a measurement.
{"material": "amorphous SiO₂/largely crystalline HfO₂ with an oxide layer of 75% La and 25% Tl", "family": "dipole layers between amorphous silica and largely crystalline hafnia", "design": {"dopant": "Tl", "codopant": "La", "share": 75}, "added_cations_1e14_per_cm2": {"La": 5.44, "Tl": 1.81}, "method": "Learned potentials made this structure. NEP89 quenched the two films, and PET-MAD relaxed them, and then, with every mass set to 25 u, melted the middle of the stack at 5000 K, held it at 3200 K for 4.5 ps, cooled it to 1400 K in 9 ps and then to 100 K, and relaxed it. r²SCAN at 500 eV (PAW, Γ point, dipole correction) then relaxed it for up to 12 steps, towards 0.12 eV/Å. Atoms tagged 0 stayed where the potentials put them, and those tagged 2 moved as one body. The undoped stacks' and crystalline oxides' values were calculated beforehand in the DFT code, with the same PAW files. A threshold shift is the vacuum step of a blank, which is the same stack with a layer of HfO₂, less this stack's.", "check_against_measurements": "This method missed its check: for six elements, differences between mean shifts were 0.32 V off, where 0.25 was allowed and predicting no change gives 0.44. That supports a large change's direction, and not its size. The other quantities are unchecked. No measured shift was compared for Tl.", "limits": "There is no silicon channel, gate metal or fixed charge, and the layer was put at the interface by hand. The potentials have no explicit long-range electrostatics. PET-MAD's energies favour large dipoles more than r²SCAN's do, so it probably exaggerates differences between layers. The slab's free faces can set its gap. The melt's height is fixed by an assumed volume for each oxide, which the added thickness mostly repeats.", "note": "This is one small glass. Its step scatters from glass to glass by 0.6 to 1.2 V, depending on the layer, so only the mean of many is a prediction. A state's shares are as the DFT code divides it among the atoms, and another division would give other shares.", "zero_of_the_shifts": "The blank only adds HfO₂ to HfO₂, which should shift nothing, yet its vacuum step lies 0.26 ± 0.05 V from that of the stack with no layer, for an unknown cause. So the zero of these shifts is unsure by about that much, and those from the blank were mostly more negative than the measured ones.", "threshold_shift_of_all_cells_V": {"mean": -0.825, "standard_error": 0.069, "cells": 127, "mean_from_the_stack_with_no_layer": -0.556}, "r2SCAN": {"vacuum_step_hafnia_less_silica_eV": -1.298, "slab_gap_eV": 4.258, "highest_filled_state_shares": {"O": 0.87, "Si": 0.01, "Hf": 0.02, "Tl": 0.07, "La": 0.03}, "lowest_empty_state_shares": {"O": 0.36, "Si": 0.01, "Hf": 0.05, "Tl": 0.34, "La": 0.24}, "threshold_shift_V": -0.13, "largest_force_left_eV_per_angstrom": 0.052, "dopants": {"La": {"effective_coordination_number": 5.1, "oxygen_bond_angstrom": 2.419, "share_of_its_oxygens_on_Si": 0.48, "share_of_its_oxygens_on_Hf": 0.6}, "Tl": {"effective_coordination_number": 3.39, "oxygen_bond_angstrom": 2.699, "share_of_its_oxygens_on_Si": 0.33, "share_of_its_oxygens_on_Hf": 0.67}}, "Si_O_Si_bridges": 43, "oxygens_on_one_Si": 11, "O_O_bonds": 0}, "structure_from_the_learned_potentials": {"cell_angstrom": [10.5, 10.5, 30.0], "elements": "O Si Si Si O O O Si O O O Si Si O Si O Si Si Si O Si O O Si O O O Si Si O O O O O Si O O Si O O Si O O O O Si O O Si O O O O Si O Si O O O Si Si O O Si O O O O O O O O O O O O O O O Hf O O O Hf O O O Hf O O Hf O Hf O O O O Hf O O O Hf O O Hf O O Hf Hf Hf O O O Hf O Hf O O O O O Hf Hf Hf Hf O O O Hf Hf O O Hf O O O Hf Hf Hf O Hf O O O O Tl La O O La La O O La O La O O La Tl O O", "tags": "001111000001101110010001101001100011101001111100110101001111100011011110122121111112121212212111211222211221211221212212121221111222122211212221111111111111111111", "positions_angstrom": [[3.377, 3.662, 6.162], [4.443, 4.417, 7.145], [7.18, 6.623, 9.27], [5.579, 5.763, 14.409], [5.048, 4.257, 14.824], [4.782, 7.093, 14.844], [4.053, 10.207, 8.61], [3.452, 9.07, 7.607], [10.32, 10.194, 5.975], [0.429, 7.787, 7.258], [9.6, 4.135, 7.473], [2.179, 5.411, 11.962], [3.945, 0.281, 10.128], [0.727, 4.237, 5.518], [6.81, 0.729, 11.577], [5.397, 0.507, 10.789], [2.087, 8.276, 11.224], [1.226, 7.245, 8.607], [0.24, 4.218, 8.592], [1.936, 1.721, 12.654], [5.361, 7.169, 7.09], [0.87, 9.965, 8.43], [9.397, 2.346, 5.484], [10.47, 9.232, 13.256], [3.4, 1.834, 10.089], [4.699, 8.564, 6.703], [6.548, 1.086, 13.124], [9.644, 3.925, 5.886], [10.428, 0.563, 9.105], [7.444, 9.739, 11.462], [8.228, 7.647, 9.921], [4.219, 6.012, 7.023], [7.773, 5.666, 8.117], [6.551, 6.678, 6.098], [0.678, 0.621, 15.846], [10.05, 5.69, 15.447], [9.809, 3.746, 9.893], [0.819, 9.331, 6.93], [5.986, 5.646, 12.828], [2.749, 7.837, 8.445], [1.814, 3.294, 6.364], [0.955, 7.901, 10.09], [1.109, 2.144, 15.399], [2.883, 6.875, 11.531], [7.842, 1.839, 10.818], [0.492, 1.481, 12.037], [6.019, 4.172, 6.753], [0.948, 5.666, 8.703], [8.681, 9.005, 10.73], [9.225, 10.103, 9.667], [9.992, 1.498, 7.852], [9.592, 8.428, 11.927], [1.41, 1.772, 5.954], [3.796, 3.42, 10.158], [2.364, 9.515, 6.479], [7.235, 5.285, 6.608], [2.799, 4.797, 13.322], [9.954, 2.744, 12.254], [0.595, 5.626, 12.145], [8.872, 3.096, 11.098], [6.286, 4.705, 11.554], [4.112, 3.984, 8.67], [5.928, 7.349, 8.618], [10.37, 1.303, 6.27], [6.457, 5.695, 10.34], [9.565, 8.261, 14.276], [1.483, 3.366, 7.962], [0.564, 1.29, 10.388], [3.053, 9.602, 10.897], [7.852, 4.196, 11.798], [2.591, 4.31, 10.778], [8.346, 4.826, 5.491], [0.159, 9.253, 18.522], [3.41, 5.357, 22.698], [10.408, 0.106, 22.695], [8.647, 9.16, 20.14], [6.908, 7.884, 22.508], [5.196, 5.212, 17.416], [8.726, 6.683, 20.884], [3.622, 2.668, 20.332], [5.088, 6.944, 20.874], [1.701, 1.755, 20.692], [5.643, 2.034, 16.713], [10.409, 3.883, 24.084], [1.736, 0.155, 16.981], [8.658, 2.589, 24.455], [8.714, 1.329, 20.893], [1.659, 1.219, 22.978], [1.62, 6.829, 20.813], [5.158, 7.841, 24.464], [3.41, 3.881, 24.081], [10.353, 1.291, 18.864], [5.161, 1.218, 22.978], [10.139, 0.252, 12.691], [10.072, 6.749, 18.642], [5.403, 9.866, 16.522], [3.408, 2.63, 22.494], [10.243, 2.635, 20.336], [3.549, 9.672, 19.084], [1.663, 5.029, 24.515], [3.409, 0.103, 22.692], [8.659, 6.475, 22.995], [1.658, 2.589, 24.449], [6.976, 5.847, 15.293], [1.759, 0.223, 18.999], [8.659, 10.286, 24.512], [10.41, 5.359, 22.702], [6.997, 7.958, 20.388], [10.408, 9.138, 24.09], [5.142, 0.317, 18.222], [0.777, 9.89, 14.762], [5.159, 2.588, 24.45], [10.402, 2.634, 22.497], [10.453, 8.002, 20.261], [5.16, 5.028, 24.514], [4.869, 5.501, 19.313], [10.4, 7.886, 22.509], [8.656, 7.842, 24.47], [5.124, 3.62, 11.178], [6.908, 2.632, 22.495], [5.2, 1.319, 20.834], [8.658, 1.222, 22.98], [6.975, 2.326, 20.386], [5.161, 6.47, 22.992], [6.91, 3.881, 24.083], [3.135, 4.437, 19.641], [8.439, 3.798, 20.503], [7.904, 2.933, 15.362], [8.856, 10.352, 18.486], [3.409, 9.137, 24.087], [6.911, 5.357, 22.7], [1.66, 10.284, 24.509], [8.753, 5.317, 19.218], [5.158, 10.284, 24.51], [1.656, 7.842, 24.462], [8.661, 5.03, 24.516], [6.383, 3.864, 16.398], [3.198, 8.089, 20.366], [6.909, 9.136, 24.09], [5.55, 3.735, 20.065], [1.659, 6.472, 22.992], [6.91, 0.104, 22.695], [3.407, 7.882, 22.507], [3.474, 1.608, 18.67], [6.06, 9.126, 19.116], [2.016, 5.348, 17.726], [9.279, 6.095, 13.318], [7.951, 4.322, 17.675], [3.564, 6.987, 18.737], [3.114, 2.847, 14.198], [10.262, 7.891, 16.467], [7.121, 1.084, 18.716], [1.434, 8.682, 12.667], [7.236, 0.765, 15.287], [10.439, 4.064, 18.937], [6.078, 7.635, 16.907], [9.599, 0.733, 16.386], [6.908, 6.463, 19.031], [9.868, 3.556, 16.391], [3.694, 9.27, 14.16], [8.221, 8.992, 17.107], [1.542, 9.357, 20.571]]}, "structure_after_r2SCAN": {"cell_angstrom": [10.5, 10.5, 30.0], "elements": "O Si Si Si O O O Si O O O Si Si O Si O Si Si Si O Si O O Si O O O Si Si O O O O O Si O O Si O O Si O O O O Si O O Si O O O O Si O Si O O O Si Si O O Si O O O O O O O O O O O O O O O Hf O O O Hf O O O Hf O O Hf O Hf O O O O Hf O O O Hf O O Hf O O Hf Hf Hf O O O Hf O Hf O O O O O Hf Hf Hf Hf O O O Hf Hf O O Hf O O O Hf Hf Hf O Hf O O O O Tl La O O La La O O La O La O O La Tl O O", "tags": "001111000001101110010001101001100011101001111100110101001111100011011110122121111112121212212111211222211221211221212212121221111222122211212221111111111111111111", "positions_angstrom": [[3.377, 3.662, 6.162], [4.443, 4.417, 7.145], [7.172, 6.61, 9.273], [5.879, 5.683, 14.359], [5.466, 4.149, 14.778], [5.142, 6.986, 14.95], [4.053, 10.207, 8.61], [3.452, 9.07, 7.607], [10.32, 10.194, 5.975], [0.429, 7.787, 7.258], [9.6, 4.135, 7.473], [2.315, 5.398, 11.964], [3.979, 0.264, 10.126], [0.727, 4.237, 5.518], [6.854, 0.733, 11.566], [5.424, 0.5, 10.809], [2.172, 8.229, 11.173], [1.226, 7.245, 8.607], [0.24, 4.218, 8.592], [2.051, 1.756, 12.507], [5.361, 7.169, 7.09], [0.87, 9.965, 8.43], [9.397, 2.346, 5.484], [10.654, 9.259, 13.226], [3.448, 1.815, 10.054], [4.699, 8.564, 6.703], [6.637, 1.115, 13.113], [9.644, 3.925, 5.886], [10.428, 0.563, 9.105], [7.474, 9.733, 11.475], [8.212, 7.611, 9.986], [4.219, 6.012, 7.023], [7.773, 5.666, 8.117], [6.551, 6.678, 6.098], [1.305, 0.61, 15.686], [10.486, 5.769, 15.301], [9.823, 3.746, 9.89], [0.819, 9.331, 6.93], [5.962, 5.676, 12.728], [2.749, 7.837, 8.445], [1.814, 3.294, 6.364], [0.979, 7.888, 10.091], [1.766, 2.111, 15.213], [2.995, 6.843, 11.448], [7.878, 1.829, 10.795], [0.573, 1.517, 12.008], [6.019, 4.172, 6.753], [0.948, 5.666, 8.703], [8.71, 8.996, 10.735], [9.228, 10.083, 9.65], [9.992, 1.498, 7.852], [9.668, 8.488, 11.923], [1.41, 1.772, 5.954], [3.833, 3.391, 10.143], [2.364, 9.515, 6.479], [7.235, 5.285, 6.608], [3.03, 4.826, 13.3], [9.992, 2.735, 12.236], [0.739, 5.585, 12.152], [8.899, 3.09, 11.092], [6.317, 4.682, 11.519], [4.112, 3.984, 8.67], [5.928, 7.349, 8.618], [10.37, 1.303, 6.27], [6.427, 5.602, 10.251], [9.733, 8.396, 14.298], [1.483, 3.366, 7.962], [0.576, 1.28, 10.373], [3.107, 9.579, 10.881], [7.877, 4.19, 11.782], [2.648, 4.266, 10.792], [8.346, 4.826, 5.491], [0.974, 9.234, 18.308], [4.289, 5.372, 22.441], [11.288, 0.121, 22.438], [9.505, 9.142, 19.967], [7.788, 7.899, 22.251], [5.977, 5.175, 17.233], [9.59, 6.646, 20.628], [4.463, 2.65, 20.08], [5.958, 6.915, 20.646], [2.561, 1.75, 20.459], [6.447, 1.959, 16.57], [11.289, 3.898, 23.827], [2.459, 0.101, 16.702], [9.537, 2.604, 24.198], [9.586, 1.337, 20.628], [2.538, 1.234, 22.72], [2.512, 6.832, 20.548], [6.038, 7.856, 24.206], [4.289, 3.896, 23.823], [11.226, 1.273, 18.654], [6.04, 1.234, 22.721], [10.262, 0.298, 12.758], [10.914, 6.71, 18.404], [6.197, 9.838, 16.306], [4.287, 2.645, 22.237], [11.112, 2.645, 20.067], [4.355, 9.653, 18.764], [2.542, 5.044, 24.257], [4.288, 0.118, 22.435], [9.539, 6.49, 22.738], [2.538, 2.604, 24.191], [7.429, 5.78, 14.948], [2.577, 0.202, 18.736], [9.539, 10.301, 24.254], [11.289, 5.374, 22.445], [7.86, 7.95, 20.142], [11.288, 9.154, 23.833], [5.957, 0.323, 18.011], [1.184, 9.868, 14.623], [6.039, 2.603, 24.193], [11.281, 2.649, 22.24], [11.308, 7.98, 20.007], [6.039, 5.043, 24.256], [5.696, 5.471, 19.124], [11.28, 7.901, 22.252], [9.536, 7.858, 24.213], [5.156, 3.556, 11.199], [7.787, 2.647, 22.238], [6.056, 1.31, 20.579], [9.538, 1.237, 22.723], [7.835, 2.331, 20.134], [6.041, 6.486, 22.734], [7.79, 3.896, 23.826], [3.959, 4.43, 19.431], [9.302, 3.802, 20.262], [8.553, 2.938, 15.077], [9.668, 10.366, 18.326], [4.289, 9.152, 23.83], [7.791, 5.372, 22.443], [2.54, 10.299, 24.252], [9.557, 5.293, 18.95], [6.038, 10.299, 24.252], [2.536, 7.858, 24.205], [9.54, 5.045, 24.258], [7.072, 3.793, 16.183], [4.075, 8.102, 20.1], [7.789, 9.152, 23.832], [6.392, 3.711, 19.823], [2.539, 6.487, 22.735], [7.79, 0.119, 22.438], [4.286, 7.897, 22.249], [4.283, 1.603, 18.413], [6.835, 9.132, 18.972], [2.893, 5.332, 17.439], [9.432, 6.17, 13.309], [8.646, 4.246, 17.461], [4.484, 7.012, 18.473], [3.619, 2.774, 13.794], [10.946, 7.898, 16.282], [7.946, 1.058, 18.513], [1.529, 8.592, 12.613], [7.924, 0.711, 15.059], [11.215, 4.023, 18.594], [6.746, 7.62, 16.759], [10.266, 0.802, 16.295], [7.745, 6.466, 18.771], [10.547, 3.571, 16.123], [4.151, 9.081, 14.06], [8.979, 8.965, 17.044], [2.404, 9.352, 20.314]]}, "run_times": ["melt and quench of 2 cells with the learned potential PET-MAD, 64 runs (162 atoms): 4,202 to 8,250 s each on 4 vCPUs (AMD EPYC).", "r²SCAN relaxation, 127 runs (162 atoms): 141 to 1,299 s each on 16 vCPUs (AMD EPYC, Intel Xeon).", "HSE06 single point, 4 runs (162 atoms): 503 to 770 s each on 16 vCPUs (AMD EPYC, Intel Xeon)."]}